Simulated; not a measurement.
{"formula": "SrCuScSeS2", "space_group": "Cmcm", "property": "infrared spectrum", "method": {"name": "r²SCAN, from the harmonic vibrations at Γ and the Born charges", "program": "dft", "known_error": "In our tests of r²SCAN on 200 measured infrared and Raman lines of 41 crystals, half of the frequencies were within 1.6% and nine in ten within 7%, soft ones worst, but no intensity was compared with a measurement."}, "notes": ["By symmetry, the optical modes are 5Ag + 4B1g + B2g + 5B3g, seen in Raman spectra alone; 6B1u + 6B2u + 4B3u, seen in infrared spectra alone; and 2Au, seen in neither.", "Only a few kinds of bond are examined in naming a mode's motion, so it may also stretch others.", "The lines are at their harmonic, transverse frequencies. Stability away from Γ wasn't calculated. Intensities are areas, averaged over directions and for a mole of the formula as it's written. A relative one has the largest as 100, and is null where symmetry forbids the line. Brackets give the direction of the field that is absorbed. Only the main shares of the kinetic energy are given.", "The remaining notes are on the crystal's structure and ground state.", "r²SCAN puts Cu's and Ag's filled d levels too high, so such a compound's gap is typically 0.6 to 1.1 eV too narrow, and can close."], "values": {"infrared_active_lines": 16, "strongest_line_cm-1": 185, "its_intensity_km_per_mol": 937, "total_intensity_km_per_mol": 2661, "highest_polar_longitudinal_frequency_cm-1": 327, "lines": [{"frequency_cm-1": 48, "symmetry": "B1u (∥ c)", "relative_intensity": 3, "raman_active": false, "kinetic_energy": "Sr 55%"}, {"frequency_cm-1": 64, "symmetry": "B1g", "relative_intensity": null, "raman_active": true, "kinetic_energy": "Cu 43%, Se 29%, Sr 28%"}, {"frequency_cm-1": 69, "symmetry": "Ag", "relative_intensity": null, "raman_active": true, "kinetic_energy": "Cu 36%, Sr 31%, Se 26%"}, {"frequency_cm-1": 79, "symmetry": "B3g", "relative_intensity": null, "raman_active": true, "kinetic_energy": "Sr 80%"}, {"frequency_cm-1": 90, "symmetry": "B3u (∥ a)", "relative_intensity": 2, "raman_active": false, "kinetic_energy": "Cu 48%, Sc 26%, S 16%"}, {"frequency_cm-1": 96, "symmetry": "Au", "relative_intensity": null, "raman_active": false, "kinetic_energy": "Sc 65%, S 35%"}, {"frequency_cm-1": 108, "symmetry": "B1g", "relative_intensity": null, "raman_active": true, "kinetic_energy": "Sr 64%, Cu 29%"}, {"frequency_cm-1": 108, "symmetry": "B3g", "relative_intensity": null, "raman_active": true, "kinetic_energy": "Cu 69%, Sr 16%"}, {"frequency_cm-1": 114, "symmetry": "B1u (∥ c)", "relative_intensity": 2, "raman_active": false, "kinetic_energy": "Cu 51%, Se 29%"}, {"frequency_cm-1": 117, "symmetry": "B3u (∥ a)", "relative_intensity": 0, "raman_active": false, "kinetic_energy": "Sr 65%, Sc 26%"}, {"frequency_cm-1": 125, "symmetry": "B2u (∥ b)", "relative_intensity": 9, "raman_active": false, "kinetic_energy": "Cu 46%, Sr 34%"}, {"frequency_cm-1": 131, "symmetry": "Ag", "relative_intensity": null, "raman_active": true, "kinetic_energy": "Sr 64%, Cu 28%"}, {"frequency_cm-1": 139, "symmetry": "B1u (∥ c)", "relative_intensity": 11, "raman_active": false, "kinetic_energy": "S 54%, Sc 27%, Sr 19%"}, {"frequency_cm-1": 151, "symmetry": "B2u (∥ b)", "relative_intensity": 19, "raman_active": false, "kinetic_energy": "Sr 39%, S 31%, Sc 19%"}, {"frequency_cm-1": 160, "symmetry": "B3g", "relative_intensity": null, "raman_active": true, "kinetic_energy": "Se 93%"}, {"frequency_cm-1": 182, "symmetry": "Au", "relative_intensity": null, "raman_active": false, "kinetic_energy": "S 65%, Sc 35%"}, {"frequency_cm-1": 185, "symmetry": "B3u (∥ a)", "relative_intensity": 100, "raman_active": false, "kinetic_energy": "S 34%, Sc 30%, Se 20%"}, {"frequency_cm-1": 187, "symmetry": "B1g", "relative_intensity": null, "raman_active": true, "kinetic_energy": "Se 59%, Cu 24%", "motion": "stretches Cu–Se"}, {"frequency_cm-1": 188, "symmetry": "B2u (∥ b)", "relative_intensity": 0, "raman_active": false, "kinetic_energy": "Se 52%, Sc 17%, Cu 16%"}, {"frequency_cm-1": 190, "symmetry": "Ag", "relative_intensity": null, "raman_active": true, "kinetic_energy": "Se 67%, Cu 28%", "motion": "stretches Cu–Se"}, {"frequency_cm-1": 193, "symmetry": "B1u (∥ c)", "relative_intensity": 63, "raman_active": false, "kinetic_energy": "Sc 68%, Se 30%"}, {"frequency_cm-1": 194, "symmetry": "B2g", "relative_intensity": null, "raman_active": true, "kinetic_energy": "S 100%"}, {"frequency_cm-1": 194, "symmetry": "B3u (∥ a)", "relative_intensity": 17, "raman_active": false, "kinetic_energy": "Se 48%, S 29%, Cu 18%", "motion": "stretches Cu–Se"}, {"frequency_cm-1": 201, "symmetry": "B1g", "relative_intensity": null, "raman_active": true, "kinetic_energy": "S 84%"}, {"frequency_cm-1": 228, "symmetry": "B2u (∥ b)", "relative_intensity": 3, "raman_active": false, "kinetic_energy": "Sc 61%, S 20%, Se 18%"}, {"frequency_cm-1": 248, "symmetry": "B1u (∥ c)", "relative_intensity": 26, "raman_active": false, "kinetic_energy": "Sc 49%, S 43%"}, {"frequency_cm-1": 251, "symmetry": "B3g", "relative_intensity": null, "raman_active": true, "kinetic_energy": "S 88%"}, {"frequency_cm-1": 270, "symmetry": "Ag", "relative_intensity": null, "raman_active": true, "kinetic_energy": "S 98%"}, {"frequency_cm-1": 281, "symmetry": "B1u (∥ c)", "relative_intensity": 0, "raman_active": false, "kinetic_energy": "S 63%, Sc 18%, Cu 17%", "motion": "stretches Cu–S"}, {"frequency_cm-1": 286, "symmetry": "B3g", "relative_intensity": null, "raman_active": true, "kinetic_energy": "S 83%, Cu 16%", "motion": "stretches Cu–S"}, {"frequency_cm-1": 288, "symmetry": "Ag", "relative_intensity": null, "raman_active": true, "kinetic_energy": "S 89%", "motion": "stretches Cu–S"}, {"frequency_cm-1": 288, "symmetry": "B2u (∥ b)", "relative_intensity": 26, "raman_active": false, "kinetic_energy": "Sc 47%, S 46%"}, {"frequency_cm-1": 312, "symmetry": "B2u (∥ b)", "relative_intensity": 1, "raman_active": false, "kinetic_energy": "S 61%, Sc 35%"}]}, "structure": {"cell": {"a": 3.869, "b": 13.177, "c": 10.028}, "sites": [["Sr", "4c", 0, 0.2385, 0.25], ["Cu", "4c", 0, 0.5299, 0.25], ["Sc", "4a", 0, 0, 0], ["Se", "4c", 0, 0.9184, 0.25], ["S", "8f", 0, 0.3725, 0.562]], "relaxed_in": "r²SCAN", "starting_structure": "a calculated one from the Open Quantum Materials Database"}, "ground_state": {"method": "r²SCAN", "program": "dft", "energy_above_hull_meV_per_atom": 24, "magnetic_order": "none"}, "notes_on_the_results": {"notes": ["The Born charges, as means over directions and each element's atoms, are 2.83 for Sr, 0.21 for Cu, 3.91 for Sc, −2.20 for Se and −2.38 for S. A line's dipole needn't follow from the mean Born charges, since their principal values run from 2.36 to 3.59 for Sr, from 2.05 to 4.96 for Sc, from −3.14 to −1.71 for Se and from −2.92 to −1.74 for S."]}, "run_times": {"this_property": ["r²SCAN DFPT Γ-point phonons, permittivity and Born charges with their ground state (12 atoms, 96 k-points, further k-points of its own for the field's response): 1.7 min on 16 vCPUs (AMD EPYC)."]}}